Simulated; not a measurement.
{"material": "amorphous Ti₀.₈Hf₀.₂O₁.₄₅N₀.₃₆ on GaN", "family": "amorphous insulators on GaN and silicon carbide", "design": {"channel": "GaN", "host": "Ti", "guest": "Hf", "share": 0.2, "nitrogen": 0.2}, "what": "one cell of amorphous Ti₀.₈Hf₀.₂O₁.₄₅N₀.₃₆", "formula": "Hf8Ti31N14O57", "method": "Quenched from the melt with the learned potential PET-MAD, which also gave the vibrations, and relaxed with its cell in r²SCAN (our DFT code). The gap with vibrations is from one snapshot, so its difference from the gap at rest is noisy. A gap is at Γ. It passes over one filled level for every 20 anions, and up to as many empty ones that are spread over fewer than ten atoms. The optical permittivity is from r²SCAN in VASP.", "check_against_measurements": {"summary": "Barriers for holes were compared with 18 photoemission values from three groups, mostly of simple oxides on GaN. A change of insulator within one group's values was 0.63 eV off, against 1.03 eV for predicting no change, but among the metal oxides alone it was hardly better than predicting no change. Barriers for electrons failed the same check (1.6 eV off, no better than no change), and oxynitrides, the interface's own dipole and the other properties are unchecked.", "properties": {"barrier for holes": {"bar": "missed, with an error in a change of 0.63 eV, where 0.5 was allowed and predicting no change gives 1.03", "least_change_taken_as_resolved": "0.65 eV"}}, "failed": {"barrier for electrons": "an error in a change of 1.63 eV, against a bar of 0.50 and 1.60 for predicting no change"}}, "known_limit": "Against 12 measured cases on GaN and SiC, ten of this method's conduction edges were within about 0.8 eV, as often high as low. MgO's was about 3 eV too low, and that of an oxide of Al and Ti 1.5 eV too high. So a change in the barrier for electrons between insulators was no better than predicting none.", "caveats": ["By our own rule, a cell is partly crystallised if its cations' strongest Bragg peak is over half a perfect crystal's. Glassy ones have 0.15 to 0.4 of it, and some lie between.", "The hybrid's gaps of these glasses can miss those of real films by about 2 eV either way. Silica's is 9.9 eV against a measured 8.9 (Afanas'ev and Stesmans, 2000), and MgO's barriers on GaN are 2.3 eV for holes and 0.1 for electrons, against a measured 1.2 and 2.8 (Supardan and colleagues, 2019)."], "quench_ps": 14.4, "partly_crystallised": false, "gap_ev": {"r2scan": 2.738, "hse06": 3.725, "dielectric_dependent_pbe0": 3.855, "dielectric_dependent_pbe0_with_vibrations": 3.843}, "cations": {"Hf": {"anions_around": 5.875, "median_bond_angstrom": 2.101}, "Ti": {"anions_around": 5.419, "median_bond_angstrom": 1.946}}, "largest_force_left_ev_angstrom": 0.037, "structure_from_learned_potential": {"lattice_angstrom": [[11.108, 0.0, 0.0], [0.0, 11.108, 0.0], [0.0, 0.0, 11.108]], "sites_fractional": [["O", 0.5377, 0.9911, 0.0396], ["Ti", 0.2254, 0.6853, 0.9697], ["O", 0.3066, 0.945, 0.1863], ["N", 0.5503, 0.6249, 0.711], ["N", 0.2183, 0.161, 0.1204], ["Ti", 0.9729, 0.0483, 0.746], ["Ti", 0.8083, 0.6686, 0.0742], ["Ti", 0.0965, 0.3199, 0.6766], ["Ti", 0.6766, 0.2979, 0.8675], ["O", 0.3943, 0.0758, 0.6311], ["Ti", 0.01, 0.0344, 0.4313], ["O", 0.1019, 0.4384, 0.5424], ["N", 0.0327, 0.4361, 0.2598], ["O", 0.1683, 0.6984, 0.8135], ["O", 0.414, 0.1435, 0.8512], ["O", 0.0335, 0.0105, 0.1149], ["Ti", 0.2766, 0.1448, 0.488], ["O", 0.072, 0.9107, 0.3373], ["O", 0.7403, 0.6424, 0.2391], ["O", 0.9773, 0.6348, 0.3664], ["Hf", 0.4599, 0.4646, 0.7268], ["Ti", 0.8131, 0.6056, 0.6091], ["Ti", 0.9077, 0.4634, 0.86], ["O", 0.6819, 0.636, 0.4786], ["N", 0.0665, 0.4665, 0.7832], ["N", 0.1707, 0.2561, 0.8447], ["O", 0.03, 0.3476, 0.0011], ["Ti", 0.4651, 0.7636, 0.7693], ["N", 0.1415, 0.1294, 0.3852], ["O", 0.9681, 0.1243, 0.8903], ["O", 0.3195, 0.8628, 0.7706], ["Hf", 0.6898, 0.4963, 0.3417], ["O", 0.1485, 0.8218, 0.0086], ["O", 0.827, 0.4612, 0.4703], ["O", 0.4031, 0.6949, 0.9227], ["Ti", 0.6283, 0.2724, 0.1616], ["N", 0.803, 0.5602, 0.7707], ["Hf", 0.7674, 0.9217, 0.5914], ["N", 0.1598, 0.7673, 0.5512], ["O", 0.7742, 0.7618, 0.6692], ["Hf", 0.4857, 0.6434, 0.5143], ["O", 0.9311, 0.0001, 0.5769], ["O", 0.5006, 0.501, 0.1083], ["O", 0.4429, 0.8199, 0.5976], ["Ti", 0.083, 0.1699, 0.0004], ["Ti", 0.1698, 0.044, 0.221], ["Ti", 0.529, 0.1379, 0.7148], ["Hf", 0.6986, 0.9672, 0.9112], ["N", 0.5968, 0.8434, 0.8224], ["O", 0.8255, 0.3312, 0.8119], ["O", 0.5547, 0.2927, 0.6973], ["Ti", 0.7113, 0.7029, 0.8293], ["O", 0.8612, 0.8241, 0.4462], ["Ti", 0.4354, 0.3924, 0.3881], ["Ti", 0.4926, 0.958, 0.4947], ["N", 0.4757, 0.2465, 0.0803], ["O", 0.5818, 0.3422, 0.3159], ["O", 0.9888, 0.2072, 0.6633], ["O", 0.8749, 0.5223, 0.0247], ["O", 0.387, 0.2324, 0.4168], ["O", 0.4075, 0.7606, 0.3893], ["O", 0.9327, 0.2138, 0.1407], ["O", 0.5079, 0.0046, 0.338], ["Ti", 0.5923, 0.9718, 0.2016], ["Hf", 0.1475, 0.6058, 0.6599], ["O", 0.5156, 0.5533, 0.3537], ["N", 0.6836, 0.12, 0.1958], ["O", 0.1928, 0.6962, 0.2945], ["O", 0.7266, 0.8851, 0.236], ["O", 0.5033, 0.7884, 0.1711], ["Ti", 0.0803, 0.7577, 0.3996], ["O", 0.8255, 0.9858, 0.0408], ["Hf", 0.3738, 0.0914, 0.0318], ["Ti", 0.9609, 0.8733, 0.0155], ["O", 0.6156, 0.0396, 0.5957], ["O", 0.806, 0.9909, 0.7606], ["Ti", 0.3447, 0.7867, 0.2462], ["O", 0.2701, 0.4047, 0.0735], ["O", 0.5542, 0.4156, 0.884], ["O", 0.7179, 0.2966, 0.0193], ["O", 0.7756, 0.3929, 0.2162], ["Ti", 0.7385, 0.7749, 0.3613], ["O", 0.6346, 0.8588, 0.4665], ["N", 0.8151, 0.7846, 0.9389], ["Ti", 0.9866, 0.4849, 0.4261], ["O", 0.2989, 0.4501, 0.3246], ["Ti", 0.4294, 0.3925, 0.0119], ["O", 0.6464, 0.648, 0.9921], ["O", 0.3301, 0.4484, 0.8568], ["O", 0.2368, 0.2419, 0.6245], ["O", 0.9696, 0.6162, 0.5917], ["O", 0.8832, 0.075, 0.3444], ["Ti", 0.4958, 0.6621, 0.0623], ["Ti", 0.9265, 0.3844, 0.1433], ["Ti", 0.1713, 0.9021, 0.8469], ["Ti", 0.2623, 0.8887, 0.606], ["O", 0.9392, 0.7559, 0.1275], ["Hf", 0.1958, 0.519, 0.1997], ["O", 0.3125, 0.9717, 0.4643], ["O", 0.1291, 0.5672, 0.0203], ["O", 0.6439, 0.1305, 0.845], ["O", 0.4718, 0.4489, 0.5415], ["O", 0.3215, 0.6577, 0.1268], ["Ti", 0.1705, 0.4091, 0.9174], ["Ti", 0.2616, 0.1295, 0.7723], ["O", 0.0034, 0.9003, 0.8465], ["N", 0.1538, 0.003, 0.6924], ["Ti", 0.8495, 0.0816, 0.1828], ["N", 0.2197, 0.0429, 0.9226], ["O", 0.326, 0.586, 0.6355]]}, "structure_after_r2scan": {"lattice_angstrom": [[10.909, -0.105, -0.099], [-0.105, 11.54, -0.147], [-0.099, -0.147, 10.928]], "sites_fractional": [["O", 0.53, 0.9992, 0.0364], ["Ti", 0.2233, 0.6921, 0.9834], ["O", 0.3182, 0.9683, 0.1764], ["N", 0.5475, 0.6286, 0.7243], ["N", 0.2026, 0.1604, 0.1318], ["Ti", 0.9665, 0.0371, 0.7483], ["Ti", 0.8109, 0.6518, 0.0617], ["Ti", 0.0851, 0.3095, 0.6573], ["Ti", 0.677, 0.297, 0.8652], ["O", 0.3637, 0.0868, 0.6526], ["Ti", 0.9971, 0.0627, 0.4688], ["O", 0.0685, 0.3885, 0.5136], ["N", 0.0187, 0.4296, 0.2381], ["O", 0.1704, 0.6993, 0.8208], ["O", 0.4061, 0.1515, 0.8627], ["O", 0.0157, 0.9858, 0.152], ["Ti", 0.2867, 0.1436, 0.4944], ["O", 0.0288, 0.9178, 0.4149], ["O", 0.7154, 0.6455, 0.2261], ["O", 0.1104, 0.6071, 0.35], ["Hf", 0.4681, 0.4631, 0.7282], ["Ti", 0.8287, 0.6175, 0.5734], ["Ti", 0.9046, 0.4683, 0.8357], ["O", 0.6704, 0.6359, 0.4754], ["N", 0.0682, 0.4633, 0.7646], ["N", 0.1668, 0.2609, 0.8475], ["O", 0.0251, 0.3533, 0.9902], ["Ti", 0.4713, 0.7682, 0.7765], ["N", 0.1503, 0.1153, 0.3949], ["O", 0.9661, 0.1293, 0.8878], ["O", 0.3238, 0.8702, 0.7852], ["Hf", 0.6732, 0.5047, 0.3279], ["O", 0.1417, 0.8239, 0.0181], ["O", 0.8322, 0.4905, 0.4364], ["O", 0.4012, 0.7042, 0.9355], ["Ti", 0.6359, 0.2677, 0.1625], ["N", 0.8073, 0.5578, 0.7315], ["Hf", 0.7304, 0.9193, 0.6367], ["N", 0.1727, 0.7717, 0.566], ["O", 0.7918, 0.758, 0.66], ["Hf", 0.4795, 0.6391, 0.516], ["O", 0.8918, 0.9837, 0.5888], ["O", 0.4971, 0.5135, 0.1081], ["O", 0.4445, 0.8077, 0.6071], ["Ti", 0.0809, 0.1879, 0.9931], ["Ti", 0.166, 0.0406, 0.2292], ["Ti", 0.5122, 0.1406, 0.7189], ["Hf", 0.6794, 0.983, 0.9219], ["N", 0.6189, 0.8485, 0.8066], ["O", 0.8219, 0.3353, 0.7947], ["O", 0.5464, 0.2893, 0.7004], ["Ti", 0.7249, 0.6928, 0.8091], ["O", 0.8869, 0.7373, 0.4163], ["Ti", 0.431, 0.3866, 0.39], ["Ti", 0.4961, 0.9224, 0.4723], ["N", 0.4788, 0.2571, 0.083], ["O", 0.5778, 0.3464, 0.3139], ["O", 0.9955, 0.1756, 0.6326], ["O", 0.8654, 0.5081, 0.0043], ["O", 0.3963, 0.2305, 0.4225], ["O", 0.4335, 0.7749, 0.3879], ["O", 0.9374, 0.2045, 0.1304], ["O", 0.5169, 0.9969, 0.3299], ["Ti", 0.6071, 0.9707, 0.1978], ["Hf", 0.1554, 0.614, 0.665], ["O", 0.493, 0.5508, 0.3525], ["N", 0.6907, 0.1176, 0.1886], ["O", 0.1938, 0.8152, 0.3056], ["O", 0.7473, 0.8975, 0.2534], ["O", 0.5166, 0.8045, 0.1624], ["Ti", 0.0764, 0.7678, 0.4204], ["O", 0.8143, 0.9616, 0.0428], ["Hf", 0.367, 0.1007, 0.0459], ["Ti", 0.9537, 0.8552, 0.0267], ["O", 0.5802, 0.0239, 0.6049], ["O", 0.7995, 0.004, 0.7869], ["Ti", 0.344, 0.8145, 0.2468], ["O", 0.268, 0.4025, 0.0667], ["O", 0.5657, 0.4182, 0.887], ["O", 0.7335, 0.286, 0.0165], ["O", 0.7617, 0.3999, 0.2042], ["Ti", 0.7455, 0.7695, 0.349], ["O", 0.6591, 0.8568, 0.4701], ["N", 0.8467, 0.7451, 0.9274], ["Ti", 0.0014, 0.486, 0.4052], ["O", 0.2889, 0.4293, 0.3205], ["Ti", 0.4313, 0.3983, 0.0136], ["O", 0.6453, 0.6593, 0.9808], ["O", 0.3345, 0.4488, 0.8529], ["O", 0.2345, 0.2509, 0.6244], ["O", 0.9982, 0.6062, 0.5579], ["O", 0.8889, 0.1045, 0.3549], ["Ti", 0.5037, 0.6711, 0.0688], ["Ti", 0.9094, 0.3686, 0.1224], ["Ti", 0.1688, 0.9097, 0.8584], ["Ti", 0.2681, 0.8975, 0.6194], ["O", 0.9281, 0.7445, 0.1425], ["Hf", 0.1887, 0.5132, 0.2023], ["O", 0.3306, 0.9714, 0.4757], ["O", 0.1329, 0.5682, 0.0207], ["O", 0.6347, 0.1357, 0.8453], ["O", 0.4859, 0.4489, 0.5435], ["O", 0.3106, 0.6733, 0.1521], ["Ti", 0.1706, 0.4123, 0.9091], ["Ti", 0.251, 0.1328, 0.7802], ["O", 0.9985, 0.9075, 0.8572], ["N", 0.145, 0.9971, 0.6988], ["Ti", 0.8648, 0.0741, 0.1912], ["N", 0.2121, 0.0503, 0.9303], ["O", 0.3255, 0.5755, 0.625]]}, "run_times": ["r²SCAN and HSE06 on the channel's crystal in our DFT code (4 atoms): 11 s on 16 vCPUs (Intel Xeon).", "melt, quench and vibrations of the glass with PET-MAD, 6 runs (110 atoms): 1,026 to 2,282 s each on 4 vCPUs (AMD EPYC, Intel Xeon).", "r²SCAN relaxation of the glass in our DFT code, 6 runs (110 atoms): 289 to 811 s each on 16 vCPUs (AMD EPYC, Intel Xeon).", "levels of the glass in our DFT code, once with HSE06 and twice with dielectric-dependent PBE0, 6 runs (110 atoms): 410 to 953 s each on 16 vCPUs (AMD EPYC).", "melt and quench of the insulator on the channel with PET-MAD, 10 runs (289 atoms): 1,059 to 1,849 s each on 16 vCPUs (AMD EPYC, Intel Xeon).", "r²SCAN relaxation of the stack in our DFT code, 10 runs (379 atoms): 529 to 1,049 s each on 16 vCPUs (AMD EPYC, Intel Xeon)."]}